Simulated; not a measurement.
{"formula": "Ca3GeSi2O9", "space_group": "P-1", "property": "elastic stiffness", "method": {"name": "r²SCAN, from the stresses under strains of about 1% with the atoms relaxed, at 0 K", "program": "dft", "known_error": "In our tests of r²SCAN on semiconductors and insulators without moments, the bulk modulus was typically 6% from the measured one (167 crystals), and the shear modulus 4%, mostly too high (57)."}, "notes": ["The constants are the independent ones, in Voigt's notation, with x along a and y in the plane of a and b.", "The first three moduli are a polycrystal's, as Hill's means of Reuss's and Voigt's bounds, and they give the sound speeds and the Debye temperature. The hydrostatic bulk modulus is a single crystal's, in the limit of zero pressure. The minimum conductivity is Cahill's estimate of what vibrations alone would carry in the same solid fully disordered, at high temperature, and isn't the crystal's.", "An elastically stable crystal can still have unstable vibrations.", "The remaining notes are on the crystal's structure and ground state.", "The gap in r²SCAN is typically 20 to 30% too narrow, by our tests."], "values": {"bulk_modulus_GPa": 95.6, "shear_modulus_GPa": 46.7, "young_modulus_GPa": 120, "poisson_ratio": 0.29, "elastically_stable": true, "elastic_constants_GPa": {"C11": 178, "C12": 51.7, "C13": 52.5, "C22": 186, "C23": 68.8, "C33": 161, "C44": 63.7, "C55": 26.7, "C66": 41.3, "C14": 3.5, "C15": 6.9, "C16": 1.9, "C24": 2.3, "C25": -0.7, "C26": 2.0, "C34": 3.8, "C35": 12.6, "C36": 2.2, "C45": -0.6, "C46": 1.5, "C56": -0.6}, "density_g_per_cm3": 3.19, "hydrostatic_bulk_modulus_GPa": 94.4, "bulk_modulus_bounds_GPa": [94.4, 96.8], "shear_modulus_bounds_GPa": [43.5, 49.8], "universal_anisotropy_index": 0.75, "bulk_over_shear_modulus": 2.05, "young_moduli_along_x_y_z_GPa": [155, 150, 124], "linear_compressibilities_along_x_y_z_per_TPa": [3.73, 2.86, 4.01], "longitudinal_sound_speed_km_per_s": 7.03, "transverse_sound_speed_km_per_s": 3.82, "mean_sound_speed_km_per_s": 4.27, "debye_temperature_K": 532, "minimum_lattice_thermal_conductivity_W_per_m_K": 1.4}, "structure": {"cell": {"a": 7.141, "b": 7.398, "c": 7.987, "alpha": 103.35, "beta": 95.09, "gamma": 90.45}, "sites": [["Ca", "2i", 0.0323, 0.2564, 0.0067], ["Ca", "2i", 0.2659, 0.9206, 0.7099], ["Ca", "2i", 0.2668, 0.4319, 0.7074], ["Ge", "2i", 0.2279, 0.109, 0.3183], ["Si", "2i", 0.2265, 0.5522, 0.3191], ["Si", "2i", 0.4436, 0.7722, 0.1017], ["O", "2i", 0.0228, 0.0333, 0.1874], ["O", "2i", 0.0334, 0.5671, 0.2013], ["O", "2i", 0.238, 0.1259, 0.5347], ["O", "2i", 0.2305, 0.6358, 0.5229], ["O", "2i", 0.2738, 0.3306, 0.2801], ["O", "2i", 0.2989, 0.7237, 0.9304], ["O", "2i", 0.3323, 0.2362, 0.9064], ["O", "2i", 0.4024, 0.6383, 0.2368], ["O", "2i", 0.4158, 0.9874, 0.2156]], "relaxed_in": "r²SCAN", "starting_structure": "a calculated one from the Materials Project"}, "ground_state": {"method": "r²SCAN", "program": "dft", "energy_above_hull_meV_per_atom": 10, "magnetic_order": "none"}, "run_times": {"this_property": ["r²SCAN relaxation in a fixed cell for the elastic constants, 13 runs (30 atoms, 48 k-points): from 31 s (2 steps) to 2.5 min (6 steps) on 4 vCPUs, summing to 19 min."]}}